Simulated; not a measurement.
{"formula": "AgGaP2Se6", "space_group": "P-31c", "property": "point defect", "of": {"defect": "S on Se's site"}, "method": {"name": "HSE06 supercell at one k-point, with the atoms held where r²SCAN+rVV10 left them after a search in PBEsol, and corrected for its size", "program": "VASP 6.6.1, with our DFT code for the band gap and the permittivities, and pydefect 0.10.1 for the correction", "known_error": "This sort of defect wasn't checked systematically, but donors' levels deeper than 0.1 eV were 0.3 eV from measured ones on average, and anion vacancies' 0.5 eV; it binds localised holes less deeply than our study in r²SCAN, by up to 2 eV in the widest gaps."}, "notes": ["Charges from +2 to −2 were calculated, in a supercell of 60 atoms whose images lie 11.0 Å apart. There, at one mean-value k-point, away from Γ, VASP relaxed 16 defect structures with PBEsol, and then, with r²SCAN+rVV10, the best at each charge that the defect held. A relaxation stops, often at its first step in the second functional, once it is predicted to gain under 4 meV more in the first or 8 meV in the second, and that gain is counted. One that runs out of steps may have up to 50 meV left. The size correction (after Kumagai and Oba) uses a static permittivity of 6.4 to 18.6 by axis.", "An electron that might trap itself beside it wasn't sought. Only the nearest neighbours are listed, so longer bonds may be left out.", "The remaining notes are on the crystal's structure and ground state.", "A real form can lie above another if it is made at high pressure or temperature. DFT can also misrank two forms, as r²SCAN puts rutile above anatase, and hcp Co above bcc.", "r²SCAN+rVV10 puts Cu's and Ag's filled d levels too high, so such a compound's gap is typically 0.6 to 1.1 eV too narrow, and can close."], "caution": "Some of these results are doubtful; see the notes after them.", "structure": {"cell": {"a": 6.372, "c": 13.404}, "sites": [["Ag", "2c", "1/3", "2/3", 0.25], ["Ga", "2a", 0, 0, 0.25], ["P", "4f", "1/3", "2/3", 0.6665], ["Se", "12i", 0.0171, 0.32, 0.6222]], "relaxed_in": "r²SCAN+rVV10", "starting_structure": "a measured one from the Crystallography Open Database"}, "values": {"host_band_gap_eV": 1.36, "stable_charges": [0], "transition_levels": []}, "ground_state": {"method": "r²SCAN+rVV10", "program": "our DFT code", "energy_above_hull_meV_per_atom": 6, "magnetic_order": "none"}, "notes_on_the_results": {"notes": ["VASP then ran HSE06 on two of the defect's structures and on the perfect cell, with the atoms held. Those are the states that were stable in r²SCAN or might become so, and the hybrid hasn't tested any other charge. The valence-band top is the perfect cell's highest level, moved by r²SCAN's step from its k-point to the true top, and the gap of 1.4 eV is HSE06's by our DFT code.", "The defect is neutral at every Fermi level, with no level found in the gap. No positive state was found to be stable in the gap. No negative state was found to be stable in the gap.", "Counting from the valence-band top, the study from r²SCAN+rVV10's energies, in the same gap, has (+1/0) at 0.12 eV. That study's energy at a charge of +1 isn't plain r²SCAN's, whose self-interaction tends to spread a carrier. The trapped hole's energy is taken from its orbital, as calculated in the same structure without that carrier.", "At a charge of 0, it has 1 P at 2.03 Å and 1 Ga at 2.53 Å, where Se had 1 P at 2.20 Å and 1 Ga at 2.62 Å.", "In HSE06 some of the charge is in a band at a charge of +1, so that state is left out.", "These further numbers aren't settled. A state at a charge of +1 isn't counted, since some of the charge is in a band. If it is counted, then by HSE06's own states, at +1 and 0, (+1/0) lies 0.06 eV above the valence-band top. The energy of so spread a hole depends on the cell. At its one k-point, the perfect crystal's highest filled level lies 0.10 eV below the valence-band top, and the hole gains up to 0.09 eV by exchange with itself.", "The remaining notes are on the crystal's structure and ground state.", "The crystal lies 6 meV per atom above another structure of this formula, a measured one (COD 1509346) in space group Pbca."]}, "run_times": {"this_property": ["Our DFT code, r²SCAN single point, 2 runs (20 atoms): 14 s (32 k-points) and 25 s (108 k-points) on 4 vCPUs (AMD EPYC).", "Our DFT code, r²SCAN single point with band energies, 3 runs (20 atoms, 75 k-points): from 13 s (bands at 33 k-points) to 18 s (bands at 54 k-points) on 16 vCPUs (AMD EPYC), summing to 44 s.", "Our DFT code, HSE06 single point with band energies (20 atoms, 48 k-points, bands at 2 k-points): 2.4 min on 32 vCPUs (AMD EPYC).", "Our DFT code, r²SCAN single point with band energies (20 atoms, 48 k-points, bands at 4 k-points): 22 s on 4 vCPUs (AMD EPYC).", "Our DFT code, r²SCAN DFPT Γ-point phonons, permittivity and Born charges with their ground state (20 atoms, 75 k-points, 147-point k-mesh for the density and further k-points of its own for the field's response): 2.8 min on 16 vCPUs (AMD EPYC).", "pydefect, finite-size charge corrections, 28 runs: 2 to 7 s each on 4 vCPUs (Intel Xeon), summing to 90 s.", "Its runs, timed or not, include those on the perfect crystal, and the semilocal search for the defect's structures."]}}